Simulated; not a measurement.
{"formula": "ZrCo2Ni", "space_group": "Cmcm", "property": "altermagnetism and spin splitting", "method": {"name": "r²SCAN", "program": "dft", "known_error": "Its classing of a given order agreed with a second analysis for all 137 antiferromagnets in our tests, so it is as sure as the calculated order and structure."}, "notes": ["The remaining notes are on the crystal's structure and ground state.", "r²SCAN puts the magnetic metals Cr, Fe and Co too low in energy beside many of their compounds, so one that has been made can seem unstable, most of all where that element is among its competing phases.", "r²SCAN can give a metal moments that are too large, or that the real one lacks, and can choose the wrong order."], "values": {"is_altermagnet": false, "largest_spin_moment_within_a_sphere_μB": 1.56, "best_other_order_less_best_altermagnet_meV_per_magnetic_atom": -223}, "structure": {"cell": {"a": 5.04, "b": 9.632, "c": 4.381}, "sites": [["Zr", "4c", 0, 0.1867, 0.25], ["Co", "8g", 0.2541, 0.4308, 0.25], ["Ni", "4c", 0, 0.651, 0.25]], "relaxed_in": "r²SCAN", "starting_structure": "a calculated one from the Open Quantum Materials Database"}, "ground_state": {"method": "r²SCAN", "program": "dft", "energy_above_hull_meV_per_atom": 90, "magnetic_order": "antiferromagnetic"}, "notes_on_the_results": {"notes": ["In the calculated order, spins are parallel out to 3.62 Å, and opposed in all of the Co–Co pairs at 4.11 Å and in none at 4.38 Å. The real crystal's pattern can be another.", "It isn't an altermagnet, since a translation takes one spin's atoms to the other's, which makes the two spins' bands the same at every k-point. Of the orders that were searched, the best altermagnet lies 223 meV per Co higher. That compares the best order of each sort on the structure and k-points of the search's rougher runs, and so leaves out what each gains by relaxing."]}}